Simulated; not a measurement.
{"material": "amorphous NbTbO₄ on GaN", "family": "amorphous insulators on GaN and silicon carbide", "design": {"channel": "GaN", "host": "Nb", "guest": "Tb", "share": 0.5, "nitrogen": 0}, "what": "one periodic stack of amorphous NbTbO₄ and GaN(0001), with two interfaces", "formula": "Ga120Nb17Tb17H18N120O77", "method": "Quenched from the melt with the learned potential PET-MAD, and partly relaxed in r²SCAN (our DFT code) with the channel's inner planes held. The barriers use this stack's line-up, HSE06 edges for the channel, and dielectric-dependent PBE0 edges for the vibrating glass. The channel is two mirrored halves, whose backs are capped with hydrogen and face each other across a gap.", "check_against_measurements": {"summary": "Barriers for holes were compared with 18 photoemission values from three groups, mostly of simple oxides on GaN. A change of insulator within one group's values was 0.63 eV off, against 1.03 eV for predicting no change, but among the metal oxides alone it was hardly better than predicting no change. Barriers for electrons failed the same check (1.6 eV off, no better than no change), and oxynitrides, the interface's own dipole and the other properties are unchecked.", "properties": {"barrier for holes": {"bar": "missed, with an error in a change of 0.63 eV, where 0.5 was allowed and predicting no change gives 1.03", "least_change_taken_as_resolved": "0.65 eV"}}, "failed": {"barrier for electrons": "an error in a change of 1.63 eV, against a bar of 0.50 and 1.60 for predicting no change"}}, "known_limit": "Against 12 measured cases on GaN and SiC, ten of this method's conduction edges were within about 0.8 eV, as often high as low. MgO's was about 3 eV too low, and that of an oxide of Al and Ti 1.5 eV too high. So a change in the barrier for electrons between insulators was no better than predicting none. Where our DFT code holds a lanthanide's 4f shell in the core, it uses pslibrary's PAW files with an added f projector. That projector was set by agreement with VASP, so a repeat in VASP isn't wholly independent.", "caveats": ["The learned potential treated Tb as Y. DFT has Tb with its 4f shell in the core, so the edges leave out any 4f levels.", "By our own rule, a cell is partly crystallised if its cations' strongest Bragg peak is over half a perfect crystal's. Glassy ones have 0.15 to 0.4 of it, and some lie between.", "The hybrid's gaps of these glasses can miss those of real films by about 2 eV either way. Silica's is 9.9 eV against a measured 8.9 (Afanas'ev and Stesmans, 2000), and MgO's barriers on GaN are 2.3 eV for holes and 0.1 for electrons, against a measured 1.2 and 2.8 (Supardan and colleagues, 2019)."], "quench_ps": 13.8, "partly_crystallised": false, "strongest_bragg_peak_of_the_cations": 0.276, "barriers_ev": {"electrons": 1.362, "holes": 0.886}, "r2scan_gap_at_one_k_point_ev": 2.342, "largest_force_left_ev_angstrom": 0.298, "structure_from_learned_potential": {"lattice_angstrom": [[9.567, 5.524, 0.0], [-9.567, 5.524, 0.0], [0.0, 0.0, 46.361]], "sites_fractional": [["Ga", 0.9987, 0.5029, 0.6054], ["Ga", 0.1691, 0.8373, 0.5976], ["Ga", 0.999, 0.0055, 0.6055], ["Ga", 0.1727, 0.3392, 0.6071], ["Ga", 0.339, 0.668, 0.6064], ["Ga", 0.3284, 0.1684, 0.6046], ["Ga", 0.5032, 0.5046, 0.6026], ["Ga", 0.6682, 0.8395, 0.607], ["Ga", 0.5003, 0.0021, 0.6045], ["Ga", 0.6683, 0.3378, 0.6058], ["Ga", 0.8337, 0.6706, 0.602], ["Ga", 0.8355, 0.1719, 0.6054], ["N", 0.1702, 0.669, 0.5923], ["N", 0.3345, 0.0043, 0.5901], ["N", 0.1644, 0.1706, 0.591], ["N", 0.3341, 0.5033, 0.5906], ["N", 0.5002, 0.8348, 0.5917], ["N", 0.5006, 0.3337, 0.5916], ["N", 0.6695, 0.6747, 0.5905], ["N", 0.8327, 0.0048, 0.5915], ["N", 0.668, 0.1715, 0.5918], ["N", 0.8328, 0.5017, 0.5907], ["N", 0.0023, 0.8386, 0.5907], ["N", 0.0046, 0.3393, 0.5924], ["Ga", 0.1675, 0.665, 0.5487], ["Ga", 0.3354, 0.0023, 0.5479], ["Ga", 0.1661, 0.1676, 0.5493], ["Ga", 0.3325, 0.4998, 0.549], ["Ga", 0.5003, 0.833, 0.5496], ["Ga", 0.5005, 0.3332, 0.5492], ["Ga", 0.6664, 0.6684, 0.5487], ["Ga", 0.8326, 0.0004, 0.5495], ["Ga", 0.6674, 0.1677, 0.5494], ["Ga", 0.8329, 0.4992, 0.5488], ["Ga", 0.9992, 0.8347, 0.548], ["Ga", 0.0012, 0.3336, 0.5498], ["N", 0.0, 0.5, 0.5354], ["N", 0.1667, 0.8333, 0.5354], ["N", 0.0, 0.0, 0.5354], ["N", 0.1667, 0.3333, 0.5354], ["N", 0.3333, 0.6667, 0.5354], ["N", 0.3333, 0.1667, 0.5354], ["N", 0.5, 0.5, 0.5354], ["N", 0.6667, 0.8333, 0.5354], ["N", 0.5, 0.0, 0.5354], ["N", 0.6667, 0.3333, 0.5354], ["N", 0.8333, 0.6667, 0.5354], ["N", 0.8333, 0.1667, 0.5354], ["Ga", 0.0, 0.5, 0.4932], ["Ga", 0.1667, 0.8333, 0.4932], ["Ga", 0.0, 0.0, 0.4932], ["Ga", 0.1667, 0.3333, 0.4932], ["Ga", 0.3333, 0.6667, 0.4932], ["Ga", 0.3333, 0.1667, 0.4932], ["Ga", 0.5, 0.5, 0.4932], ["Ga", 0.6667, 0.8333, 0.4932], ["Ga", 0.5, 0.0, 0.4932], ["Ga", 0.6667, 0.3333, 0.4932], ["Ga", 0.8333, 0.6667, 0.4932], ["Ga", 0.8333, 0.1667, 0.4932], ["N", 0.1667, 0.6667, 0.4793], ["N", 0.3333, 1.0, 0.4793], ["N", 0.1667, 0.1667, 0.4793], ["N", 0.3333, 0.5, 0.4793], ["N", 0.5, 0.8333, 0.4793], ["N", 0.5, 0.3333, 0.4793], ["N", 0.6667, 0.6667, 0.4793], ["N", 0.8333, 1.0, 0.4793], ["N", 0.6667, 0.1667, 0.4793], ["N", 0.8333, 0.5, 0.4793], ["N", 0.0, 0.8333, 0.4793], ["N", 1.0, 0.3333, 0.4793], ["Ga", 0.1667, 0.6667, 0.4371], ["Ga", 0.3333, 1.0, 0.4371], ["Ga", 0.1667, 0.1667, 0.4371], ["Ga", 0.3333, 0.5, 0.4371], ["Ga", 0.5, 0.8333, 0.4371], ["Ga", 0.5, 0.3333, 0.4371], ["Ga", 0.6667, 0.6667, 0.4371], ["Ga", 0.8333, 1.0, 0.4371], ["Ga", 0.6667, 0.1667, 0.4371], ["Ga", 0.8333, 0.5, 0.4371], ["Ga", 0.0, 0.8333, 0.4371], ["Ga", 1.0, 0.3333, 0.4371], ["N", 0.0, 0.5, 0.4233], ["N", 0.1667, 0.8333, 0.4233], ["N", 0.0, 0.0, 0.4233], ["N", 0.1667, 0.3333, 0.4233], ["N", 0.3333, 0.6667, 0.4233], ["N", 0.3333, 0.1667, 0.4233], ["N", 0.5, 0.5, 0.4233], ["N", 0.6667, 0.8333, 0.4233], ["N", 0.5, 0.0, 0.4233], ["N", 0.6667, 0.3333, 0.4233], ["N", 0.8333, 0.6667, 0.4233], ["N", 0.8333, 0.1667, 0.4233], ["Ga", 0.0, 0.5, 0.3811], ["Ga", 0.1667, 0.8333, 0.3811], ["Ga", 0.0, 0.0, 0.3811], ["Ga", 0.1667, 0.3333, 0.3811], ["Ga", 0.3333, 0.6667, 0.3811], ["Ga", 0.3333, 0.1667, 0.3811], ["Ga", 0.5, 0.5, 0.3811], ["Ga", 0.6667, 0.8333, 0.3811], ["Ga", 0.5, 0.0, 0.3811], ["Ga", 0.6667, 0.3333, 0.3811], ["Ga", 0.8333, 0.6667, 0.3811], ["Ga", 0.8333, 0.1667, 0.3811], ["N", 0.1667, 0.6667, 0.3673], ["N", 0.3333, 1.0, 0.3673], ["N", 0.1667, 0.1667, 0.3673], ["N", 0.3333, 0.5, 0.3673], ["N", 0.5, 0.8333, 0.3673], ["N", 0.5, 0.3333, 0.3673], ["N", 0.6667, 0.6667, 0.3673], ["N", 0.8333, 1.0, 0.3673], ["N", 0.6667, 0.1667, 0.3673], ["N", 0.8333, 0.5, 0.3673], ["N", 0.0, 0.8333, 0.3673], ["N", 1.0, 0.3333, 0.3673], ["H", 0.3333, 1.0, 0.3453], ["H", 0.1667, 0.1667, 0.3453], ["H", 0.3333, 0.5, 0.3453], ["H", 0.5, 0.8333, 0.3453], ["H", 0.6667, 0.6667, 0.3453], ["H", 0.6667, 0.1667, 0.3453], ["H", 0.8333, 0.5, 0.3453], ["H", 0.0, 0.8333, 0.3453], ["H", 1.0, 0.3333, 0.3453], ["Ga", 0.0007, 0.4984, 0.9996], ["Ga", 0.1696, 0.8348, 0.0002], ["Ga", 0.0008, 0.9988, 0.0072], ["Ga", 0.1734, 0.3304, 0.9955], ["Ga", 0.3345, 0.6644, 0.001], ["Ga", 0.3378, 0.165, 0.0004], ["Ga", 0.5006, 0.4997, 0.9996], ["Ga", 0.6646, 0.8298, 0.9986], ["Ga", 0.5041, 0.003, 0.9979], ["Ga", 0.6652, 0.3291, 0.002], ["Ga", 0.8329, 0.6622, 0.0008], ["Ga", 0.8344, 0.1697, 0.9991], ["N", 0.1673, 0.6665, 0.0136], ["N", 0.3355, 0.998, 0.0138], ["N", 0.1688, 0.1651, 0.0138], ["N", 0.3319, 0.4948, 0.0137], ["N", 0.5016, 0.8352, 0.0134], ["N", 0.4993, 0.3336, 0.0145], ["N", 0.6686, 0.6669, 0.014], ["N", 0.8326, 0.9994, 0.0125], ["N", 0.6682, 0.164, 0.0149], ["N", 0.8345, 0.4963, 0.0147], ["N", 0.0007, 0.8316, 0.0144], ["N", 0.0074, 0.3331, 0.0117], ["Ga", 0.1669, 0.6664, 0.0558], ["Ga", 0.3344, 0.9997, 0.0557], ["Ga", 0.1691, 0.1691, 0.0563], ["Ga", 0.3329, 0.4986, 0.0555], ["Ga", 0.5002, 0.8343, 0.0554], ["Ga", 0.5002, 0.334, 0.0561], ["Ga", 0.6665, 0.6666, 0.0558], ["Ga", 0.8309, 0.9998, 0.0561], ["Ga", 0.6663, 0.1658, 0.0562], ["Ga", 0.8337, 0.4991, 0.0563], ["Ga", 0.0003, 0.8315, 0.0569], ["Ga", 0.002, 0.3336, 0.0547], ["N", 0.0, 0.5, 0.0698], ["N", 0.1667, 0.8333, 0.0698], ["N", 0.0, 0.0, 0.0698], ["N", 0.1667, 0.3333, 0.0698], ["N", 0.3333, 0.6667, 0.0698], ["N", 0.3333, 0.1667, 0.0698], ["N", 0.5, 0.5, 0.0698], ["N", 0.6667, 0.8333, 0.0698], ["N", 0.5, 0.0, 0.0698], ["N", 0.6667, 0.3333, 0.0698], ["N", 0.8333, 0.6667, 0.0698], ["N", 0.8333, 0.1667, 0.0698], ["Ga", 0.0, 0.5, 0.112], ["Ga", 0.1667, 0.8333, 0.112], ["Ga", 0.0, 0.0, 0.112], ["Ga", 0.1667, 0.3333, 0.112], ["Ga", 0.3333, 0.6667, 0.112], ["Ga", 0.3333, 0.1667, 0.112], ["Ga", 0.5, 0.5, 0.112], ["Ga", 0.6667, 0.8333, 0.112], ["Ga", 0.5, 0.0, 0.112], ["Ga", 0.6667, 0.3333, 0.112], ["Ga", 0.8333, 0.6667, 0.112], ["Ga", 0.8333, 0.1667, 0.112], ["N", 0.1667, 0.6667, 0.1258], ["N", 0.3333, 1.0, 0.1258], ["N", 0.1667, 0.1667, 0.1258], ["N", 0.3333, 0.5, 0.1258], ["N", 0.5, 0.8333, 0.1258], ["N", 0.5, 0.3333, 0.1258], ["N", 0.6667, 0.6667, 0.1258], ["N", 0.8333, 1.0, 0.1258], ["N", 0.6667, 0.1667, 0.1258], ["N", 0.8333, 0.5, 0.1258], ["N", 0.0, 0.8333, 0.1258], ["N", 1.0, 0.3333, 0.1258], ["Ga", 0.1667, 0.6667, 0.1681], ["Ga", 0.3333, 1.0, 0.1681], ["Ga", 0.1667, 0.1667, 0.1681], ["Ga", 0.3333, 0.5, 0.1681], ["Ga", 0.5, 0.8333, 0.1681], ["Ga", 0.5, 0.3333, 0.1681], ["Ga", 0.6667, 0.6667, 0.1681], ["Ga", 0.8333, 1.0, 0.1681], ["Ga", 0.6667, 0.1667, 0.1681], ["Ga", 0.8333, 0.5, 0.1681], ["Ga", 0.0, 0.8333, 0.1681], ["Ga", 1.0, 0.3333, 0.1681], ["N", 0.0, 0.5, 0.1819], ["N", 0.1667, 0.8333, 0.1819], ["N", 0.0, 0.0, 0.1819], ["N", 0.1667, 0.3333, 0.1819], ["N", 0.3333, 0.6667, 0.1819], ["N", 0.3333, 0.1667, 0.1819], ["N", 0.5, 0.5, 0.1819], ["N", 0.6667, 0.8333, 0.1819], ["N", 0.5, 0.0, 0.1819], ["N", 0.6667, 0.3333, 0.1819], ["N", 0.8333, 0.6667, 0.1819], ["N", 0.8333, 0.1667, 0.1819], ["Ga", 0.0, 0.5, 0.2241], ["Ga", 0.1667, 0.8333, 0.2241], ["Ga", 0.0, 0.0, 0.2241], ["Ga", 0.1667, 0.3333, 0.2241], ["Ga", 0.3333, 0.6667, 0.2241], ["Ga", 0.3333, 0.1667, 0.2241], ["Ga", 0.5, 0.5, 0.2241], ["Ga", 0.6667, 0.8333, 0.2241], ["Ga", 0.5, 0.0, 0.2241], ["Ga", 0.6667, 0.3333, 0.2241], ["Ga", 0.8333, 0.6667, 0.2241], ["Ga", 0.8333, 0.1667, 0.2241], ["N", 0.1667, 0.6667, 0.2379], ["N", 0.3333, 1.0, 0.2379], ["N", 0.1667, 0.1667, 0.2379], ["N", 0.3333, 0.5, 0.2379], ["N", 0.5, 0.8333, 0.2379], ["N", 0.5, 0.3333, 0.2379], ["N", 0.6667, 0.6667, 0.2379], ["N", 0.8333, 1.0, 0.2379], ["N", 0.6667, 0.1667, 0.2379], ["N", 0.8333, 0.5, 0.2379], ["N", 0.0, 0.8333, 0.2379], ["N", 1.0, 0.3333, 0.2379], ["H", 0.3333, 1.0, 0.2599], ["H", 0.1667, 0.1667, 0.2599], ["H", 0.3333, 0.5, 0.2599], ["H", 0.5, 0.8333, 0.2599], ["H", 0.6667, 0.6667, 0.2599], ["H", 0.6667, 0.1667, 0.2599], ["H", 0.8333, 0.5, 0.2599], ["H", 0.0, 0.8333, 0.2599], ["H", 1.0, 0.3333, 0.2599], ["O", 0.7455, 0.3578, 0.9134], ["O", 0.2012, 0.2974, 0.9575], ["O", 0.6739, 0.8922, 0.8329], ["Nb", 0.3597, 0.2814, 0.7263], ["Tb", 0.1708, 0.8887, 0.714], ["Tb", 0.1567, 0.6159, 0.6778], ["O", 0.0192, 0.9622, 0.7007], ["O", 0.7123, 0.5613, 0.7549], ["Nb", 0.7263, 0.7834, 0.8104], ["Nb", 0.5331, 0.0966, 0.7626], ["Tb", 0.5131, 0.8645, 0.6759], ["O", 0.775, 0.8741, 0.7735], ["O", 0.3514, 0.6504, 0.9623], ["O", 0.555, 0.3706, 0.8449], ["O", 0.5061, 0.5228, 0.6415], ["O", 0.1128, 0.4841, 0.8756], ["O", 0.8844, 0.6536, 0.9096], ["O", 0.3406, 0.6539, 0.6471], ["O", 0.4481, 0.3457, 0.9104], ["Tb", 0.4449, 0.8366, 0.8317], ["Tb", 0.6102, 0.6961, 0.742], ["O", 0.3442, 0.5254, 0.907], ["O", 0.3082, 0.1105, 0.7017], ["Nb", 0.0547, 0.8938, 0.7876], ["Nb", 0.5122, 0.1906, 0.8357], ["Nb", 0.8189, 0.2207, 0.6835], ["O", 0.4843, 0.0025, 0.6432], ["O", 0.5136, 0.5167, 0.9602], ["O", 0.6316, 0.0974, 0.69], ["O", 0.645, 0.8094, 0.9592], ["O", 0.6486, 0.3152, 0.963], ["O", 0.5928, 0.0717, 0.9064], ["Tb", 0.3674, 0.9341, 0.9219], ["Tb", 0.673, 0.4899, 0.9335], ["Nb", 0.022, 0.6711, 0.9388], ["O", 0.8441, 0.2065, 0.6448], ["O", 0.5939, 0.0878, 0.8472], ["O", 0.9872, 0.9982, 0.6445], ["Tb", 0.9285, 0.0279, 0.7363], ["O", 0.9923, 0.8417, 0.8672], ["Nb", 0.8177, 0.7556, 0.8835], ["O", 0.4018, 0.641, 0.8554], ["O", 0.1531, 0.8329, 0.9599], ["O", 0.0043, 0.6783, 0.6922], ["O", 0.4852, 0.9423, 0.7883], ["O", 0.3008, 0.8285, 0.6872], ["O", 0.89, 0.7616, 0.808], ["Tb", 0.4763, 0.1627, 0.6688], ["O", 0.3082, 0.1468, 0.6434], ["O", 0.9374, 0.1711, 0.6997], ["O", 0.3298, 0.0741, 0.842], ["Tb", 0.2247, 0.4692, 0.746], ["O", 0.746, 0.587, 0.6951], ["O", 0.0047, 0.5213, 0.9596], ["O", 0.2353, 0.3077, 0.8462], ["O", 0.2035, 0.3517, 0.6465], ["O", 0.695, 0.1376, 0.7477], ["O", 0.2574, 0.0559, 0.909], ["O", 0.0742, 0.0381, 0.8201], ["Nb", 0.4952, 0.6698, 0.9381], ["O", 0.8119, 0.913, 0.8925], ["O", 0.4564, 0.7858, 0.9126], ["O", 0.2257, 0.4848, 0.698], ["O", 0.7397, 0.8717, 0.7131], ["Tb", 0.5575, 0.4227, 0.7846], ["Nb", 0.1747, 0.2334, 0.8088], ["O", 0.1168, 0.3271, 0.7836], ["O", 0.5702, 0.6291, 0.7962], ["O", 0.6709, 0.8568, 0.6463], ["Tb", 0.8235, 0.8302, 0.6739], ["Tb", 0.1522, 0.0538, 0.8676], ["O", 0.2023, 0.8657, 0.7912], ["O", 0.4126, 0.3652, 0.6892], ["O", 0.5145, 0.0291, 0.9588], ["O", 0.3408, 0.2708, 0.7935], ["Nb", 0.0437, 0.2915, 0.8822], ["O", 0.4082, 0.7018, 0.7485], ["O", 0.2894, 0.6807, 0.8011], ["O", 0.9885, 0.5307, 0.6444], ["O", 0.1388, 0.2048, 0.8999], ["O", 0.3686, 0.9518, 0.7421], ["O", 0.1726, 0.7028, 0.9142], ["O", 0.8596, 0.4025, 0.6968], ["O", 0.8834, 0.223, 0.9036], ["Nb", 0.2913, 0.6491, 0.8865], ["O", 0.3391, 0.1552, 0.9612], ["O", 0.0012, 0.7956, 0.7502], ["O", 0.6242, 0.6326, 0.9071], ["O", 0.4953, 0.2475, 0.7461], ["Nb", 0.8273, 0.533, 0.6672], ["O", 0.9476, 0.1791, 0.8519], ["Tb", 0.7359, 0.0459, 0.8745], ["Nb", 0.3027, 0.771, 0.7679], ["Nb", 0.2861, 0.2267, 0.9304], ["O", 0.5782, 0.2294, 0.7965], ["O", 0.8514, 0.6539, 0.9622], ["Nb", 0.3839, 0.5127, 0.6701], ["O", 0.178, 0.2457, 0.7262], ["O", 0.3321, 0.8261, 0.8704], ["O", 0.823, 0.1845, 0.9603], ["O", 0.6994, 0.6701, 0.8512], ["O", 0.8356, 0.6724, 0.6419], ["O", 0.1362, 0.6326, 0.746], ["O", 0.5056, 0.6609, 0.6929], ["Nb", 0.697, 0.2036, 0.9359], ["Tb", 0.8919, 0.5833, 0.7347], ["O", 0.6776, 0.3588, 0.6479], ["Tb", 0.4746, 0.4963, 0.8714], ["Tb", 0.1448, 0.1539, 0.673], ["O", 0.4251, 0.4573, 0.7465], ["O", 0.099, 0.0554, 0.7661]]}, "structure_after_r2scan": {"lattice_angstrom": [[9.567, 5.524, 0.0], [-9.567, 5.524, 0.0], [0.0, 0.0, 46.361]], "sites_fractional": [["Ga", 0.9946, 0.4999, 0.6055], ["Ga", 0.167, 0.8357, 0.5983], ["Ga", 0.9961, 0.0029, 0.6063], ["Ga", 0.1696, 0.3363, 0.6071], ["Ga", 0.3355, 0.6648, 0.6073], ["Ga", 0.3248, 0.1651, 0.6055], ["Ga", 0.4998, 0.502, 0.6036], ["Ga", 0.6647, 0.8371, 0.6072], ["Ga", 0.4965, 0.9991, 0.6055], ["Ga", 0.6638, 0.3334, 0.6065], ["Ga", 0.8303, 0.6673, 0.6023], ["Ga", 0.8323, 0.1691, 0.6049], ["N", 0.1669, 0.6665, 0.5924], ["N", 0.332, 0.0025, 0.5902], ["N", 0.1615, 0.1676, 0.5913], ["N", 0.332, 0.5012, 0.5909], ["N", 0.4967, 0.8324, 0.5919], ["N", 0.4972, 0.3313, 0.592], ["N", 0.6661, 0.6717, 0.5908], ["N", 0.8302, 0.0021, 0.5915], ["N", 0.6643, 0.1683, 0.5919], ["N", 0.8286, 0.4983, 0.5908], ["N", 0.9992, 0.8357, 0.5911], ["N", 0.002, 0.3371, 0.5923], ["Ga", 0.1674, 0.6649, 0.5491], ["Ga", 0.3352, 0.0022, 0.5483], ["Ga", 0.1659, 0.1673, 0.5496], ["Ga", 0.3325, 0.4998, 0.5494], ["Ga", 0.4998, 0.8328, 0.55], ["Ga", 0.5, 0.3329, 0.5497], ["Ga", 0.6658, 0.668, 0.5491], ["Ga", 0.8324, 1.0, 0.5497], ["Ga", 0.6666, 0.1672, 0.5497], ["Ga", 0.8322, 0.4987, 0.549], ["Ga", 0.9989, 0.8345, 0.5484], ["Ga", 0.001, 0.3334, 0.5499], ["N", 0.0, 0.5, 0.5354], ["N", 0.1667, 0.8333, 0.5354], ["N", 0.0, 0.0, 0.5354], ["N", 0.1667, 0.3333, 0.5354], ["N", 0.3333, 0.6667, 0.5354], ["N", 0.3333, 0.1667, 0.5354], ["N", 0.5, 0.5, 0.5354], ["N", 0.6667, 0.8333, 0.5354], ["N", 0.5, 0.0, 0.5354], ["N", 0.6667, 0.3333, 0.5354], ["N", 0.8333, 0.6667, 0.5354], ["N", 0.8333, 0.1667, 0.5354], ["Ga", 0.0, 0.5, 0.4932], ["Ga", 0.1667, 0.8333, 0.4932], ["Ga", 0.0, 0.0, 0.4932], ["Ga", 0.1667, 0.3333, 0.4932], ["Ga", 0.3333, 0.6667, 0.4932], ["Ga", 0.3333, 0.1667, 0.4932], ["Ga", 0.5, 0.5, 0.4932], ["Ga", 0.6667, 0.8333, 0.4932], ["Ga", 0.5, 0.0, 0.4932], ["Ga", 0.6667, 0.3333, 0.4932], ["Ga", 0.8333, 0.6667, 0.4932], ["Ga", 0.8333, 0.1667, 0.4932], ["N", 0.1667, 0.6667, 0.4793], ["N", 0.3333, 1.0, 0.4793], ["N", 0.1667, 0.1667, 0.4793], ["N", 0.3333, 0.5, 0.4793], ["N", 0.5, 0.8333, 0.4793], ["N", 0.5, 0.3333, 0.4793], ["N", 0.6667, 0.6667, 0.4793], ["N", 0.8333, 1.0, 0.4793], ["N", 0.6667, 0.1667, 0.4793], ["N", 0.8333, 0.5, 0.4793], ["N", 0.0, 0.8333, 0.4793], ["N", 1.0, 0.3333, 0.4793], ["Ga", 0.1667, 0.6667, 0.4371], ["Ga", 0.3333, 1.0, 0.4371], ["Ga", 0.1667, 0.1667, 0.4371], ["Ga", 0.3333, 0.5, 0.4371], ["Ga", 0.5, 0.8333, 0.4371], ["Ga", 0.5, 0.3333, 0.4371], ["Ga", 0.6667, 0.6667, 0.4371], ["Ga", 0.8333, 1.0, 0.4371], ["Ga", 0.6667, 0.1667, 0.4371], ["Ga", 0.8333, 0.5, 0.4371], ["Ga", 0.0, 0.8333, 0.4371], ["Ga", 1.0, 0.3333, 0.4371], ["N", 0.0, 0.5, 0.4233], ["N", 0.1667, 0.8333, 0.4233], ["N", 0.0, 0.0, 0.4233], ["N", 0.1667, 0.3333, 0.4233], ["N", 0.3333, 0.6667, 0.4233], ["N", 0.3333, 0.1667, 0.4233], ["N", 0.5, 0.5, 0.4233], ["N", 0.6667, 0.8333, 0.4233], ["N", 0.5, 0.0, 0.4233], ["N", 0.6667, 0.3333, 0.4233], ["N", 0.8333, 0.6667, 0.4233], ["N", 0.8333, 0.1667, 0.4233], ["Ga", 0.0, 0.5, 0.3811], ["Ga", 0.1667, 0.8333, 0.3811], ["Ga", 0.0, 0.0, 0.3811], ["Ga", 0.1667, 0.3333, 0.3811], ["Ga", 0.3333, 0.6667, 0.3811], ["Ga", 0.3333, 0.1667, 0.3811], ["Ga", 0.5, 0.5, 0.3811], ["Ga", 0.6667, 0.8333, 0.3811], ["Ga", 0.5, 0.0, 0.3811], ["Ga", 0.6667, 0.3333, 0.3811], ["Ga", 0.8333, 0.6667, 0.3811], ["Ga", 0.8333, 0.1667, 0.3811], ["N", 0.1667, 0.6667, 0.3673], ["N", 0.3333, 1.0, 0.3673], ["N", 0.1667, 0.1667, 0.3673], ["N", 0.3333, 0.5, 0.3673], ["N", 0.5, 0.8333, 0.3673], ["N", 0.5, 0.3333, 0.3673], ["N", 0.6667, 0.6667, 0.3673], ["N", 0.8333, 1.0, 0.3673], ["N", 0.6667, 0.1667, 0.3673], ["N", 0.8333, 0.5, 0.3673], ["N", 0.0, 0.8333, 0.3673], ["N", 1.0, 0.3333, 0.3673], ["H", 0.3333, 1.0, 0.3453], ["H", 0.1667, 0.1667, 0.3453], ["H", 0.3333, 0.5, 0.3453], ["H", 0.5, 0.8333, 0.3453], ["H", 0.6667, 0.6667, 0.3453], ["H", 0.6667, 0.1667, 0.3453], ["H", 0.8333, 0.5, 0.3453], ["H", 0.0, 0.8333, 0.3453], ["H", 1.0, 0.3333, 0.3453], ["Ga", 0.0017, 0.4967, 0.0003], ["Ga", 0.1702, 0.8347, 0.0003], ["Ga", 0.002, 0.9991, 0.0069], ["Ga", 0.1722, 0.328, 0.9951], ["Ga", 0.3399, 0.668, 0.999], ["Ga", 0.3379, 0.1644, 0.9994], ["Ga", 0.5029, 0.5017, 0.9991], ["Ga", 0.6691, 0.8316, 0.9999], ["Ga", 0.5043, 0.0016, 0.998], ["Ga", 0.6653, 0.3276, 0.0022], ["Ga", 0.8337, 0.6613, 0.0011], ["Ga", 0.8334, 0.1685, 0.0002], ["N", 0.1707, 0.6668, 0.013], ["N", 0.3359, 0.9984, 0.0137], ["N", 0.1705, 0.1652, 0.0136], ["N", 0.3325, 0.4964, 0.0123], ["N", 0.5044, 0.8355, 0.0136], ["N", 0.4989, 0.3336, 0.0139], ["N", 0.6702, 0.6665, 0.0144], ["N", 0.8352, 0.0006, 0.0136], ["N", 0.6667, 0.163, 0.0154], ["N", 0.8351, 0.495, 0.0149], ["N", 0.0014, 0.8314, 0.0143], ["N", 0.0078, 0.3317, 0.0122], ["Ga", 0.1677, 0.6665, 0.0554], ["Ga", 0.3345, 0.0001, 0.0555], ["Ga", 0.1695, 0.1693, 0.0561], ["Ga", 0.3328, 0.4992, 0.0547], ["Ga", 0.5002, 0.8342, 0.0554], ["Ga", 0.4998, 0.3339, 0.0558], ["Ga", 0.6665, 0.6663, 0.0559], ["Ga", 0.8315, 1.0, 0.0564], ["Ga", 0.6659, 0.1656, 0.0564], ["Ga", 0.8335, 0.4988, 0.0563], ["Ga", 0.0002, 0.8316, 0.0568], ["Ga", 0.002, 0.3333, 0.0549], ["N", 0.0, 0.5, 0.0698], ["N", 0.1667, 0.8333, 0.0698], ["N", 0.0, 0.0, 0.0698], ["N", 0.1667, 0.3333, 0.0698], ["N", 0.3333, 0.6667, 0.0698], ["N", 0.3333, 0.1667, 0.0698], ["N", 0.5, 0.5, 0.0698], ["N", 0.6667, 0.8333, 0.0698], ["N", 0.5, 0.0, 0.0698], ["N", 0.6667, 0.3333, 0.0698], ["N", 0.8333, 0.6667, 0.0698], ["N", 0.8333, 0.1667, 0.0698], ["Ga", 0.0, 0.5, 0.112], ["Ga", 0.1667, 0.8333, 0.112], ["Ga", 0.0, 0.0, 0.112], ["Ga", 0.1667, 0.3333, 0.112], ["Ga", 0.3333, 0.6667, 0.112], ["Ga", 0.3333, 0.1667, 0.112], ["Ga", 0.5, 0.5, 0.112], ["Ga", 0.6667, 0.8333, 0.112], ["Ga", 0.5, 0.0, 0.112], ["Ga", 0.6667, 0.3333, 0.112], ["Ga", 0.8333, 0.6667, 0.112], ["Ga", 0.8333, 0.1667, 0.112], ["N", 0.1667, 0.6667, 0.1258], ["N", 0.3333, 1.0, 0.1258], ["N", 0.1667, 0.1667, 0.1258], ["N", 0.3333, 0.5, 0.1258], ["N", 0.5, 0.8333, 0.1258], ["N", 0.5, 0.3333, 0.1258], ["N", 0.6667, 0.6667, 0.1258], ["N", 0.8333, 1.0, 0.1258], ["N", 0.6667, 0.1667, 0.1258], ["N", 0.8333, 0.5, 0.1258], ["N", 0.0, 0.8333, 0.1258], ["N", 1.0, 0.3333, 0.1258], ["Ga", 0.1667, 0.6667, 0.1681], ["Ga", 0.3333, 1.0, 0.1681], ["Ga", 0.1667, 0.1667, 0.1681], ["Ga", 0.3333, 0.5, 0.1681], ["Ga", 0.5, 0.8333, 0.1681], ["Ga", 0.5, 0.3333, 0.1681], ["Ga", 0.6667, 0.6667, 0.1681], ["Ga", 0.8333, 1.0, 0.1681], ["Ga", 0.6667, 0.1667, 0.1681], ["Ga", 0.8333, 0.5, 0.1681], ["Ga", 0.0, 0.8333, 0.1681], ["Ga", 1.0, 0.3333, 0.1681], ["N", 0.0, 0.5, 0.1819], ["N", 0.1667, 0.8333, 0.1819], ["N", 0.0, 0.0, 0.1819], ["N", 0.1667, 0.3333, 0.1819], ["N", 0.3333, 0.6667, 0.1819], ["N", 0.3333, 0.1667, 0.1819], ["N", 0.5, 0.5, 0.1819], ["N", 0.6667, 0.8333, 0.1819], ["N", 0.5, 0.0, 0.1819], ["N", 0.6667, 0.3333, 0.1819], ["N", 0.8333, 0.6667, 0.1819], ["N", 0.8333, 0.1667, 0.1819], ["Ga", 0.0, 0.5, 0.2241], ["Ga", 0.1667, 0.8333, 0.2241], ["Ga", 0.0, 0.0, 0.2241], ["Ga", 0.1667, 0.3333, 0.2241], ["Ga", 0.3333, 0.6667, 0.2241], ["Ga", 0.3333, 0.1667, 0.2241], ["Ga", 0.5, 0.5, 0.2241], ["Ga", 0.6667, 0.8333, 0.2241], ["Ga", 0.5, 0.0, 0.2241], ["Ga", 0.6667, 0.3333, 0.2241], ["Ga", 0.8333, 0.6667, 0.2241], ["Ga", 0.8333, 0.1667, 0.2241], ["N", 0.1667, 0.6667, 0.2379], ["N", 0.3333, 1.0, 0.2379], ["N", 0.1667, 0.1667, 0.2379], ["N", 0.3333, 0.5, 0.2379], ["N", 0.5, 0.8333, 0.2379], ["N", 0.5, 0.3333, 0.2379], ["N", 0.6667, 0.6667, 0.2379], ["N", 0.8333, 1.0, 0.2379], ["N", 0.6667, 0.1667, 0.2379], ["N", 0.8333, 0.5, 0.2379], ["N", 0.0, 0.8333, 0.2379], ["N", 1.0, 0.3333, 0.2379], ["H", 0.3333, 1.0, 0.2599], ["H", 0.1667, 0.1667, 0.2599], ["H", 0.3333, 0.5, 0.2599], ["H", 0.5, 0.8333, 0.2599], ["H", 0.6667, 0.6667, 0.2599], ["H", 0.6667, 0.1667, 0.2599], ["H", 0.8333, 0.5, 0.2599], ["H", 0.0, 0.8333, 0.2599], ["H", 1.0, 0.3333, 0.2599], ["O", 0.7459, 0.3482, 0.9139], ["O", 0.1893, 0.2884, 0.9568], ["O", 0.6466, 0.8582, 0.8344], ["Nb", 0.3372, 0.2521, 0.7314], ["Tb", 0.1489, 0.8704, 0.7153], ["Tb", 0.1488, 0.605, 0.6777], ["O", 0.0002, 0.9494, 0.702], ["O", 0.6886, 0.5321, 0.7563], ["Nb", 0.7002, 0.7526, 0.8111], ["Nb", 0.5115, 0.0703, 0.7633], ["Tb", 0.502, 0.852, 0.6764], ["O", 0.7551, 0.8457, 0.7746], ["O", 0.3815, 0.6867, 0.9602], ["O", 0.5301, 0.3458, 0.8456], ["O", 0.4989, 0.5121, 0.6425], ["O", 0.0926, 0.4663, 0.8811], ["O", 0.8939, 0.6433, 0.9095], ["O", 0.3322, 0.649, 0.6474], ["O", 0.4421, 0.3419, 0.9111], ["Tb", 0.422, 0.8116, 0.8332], ["Tb", 0.5909, 0.673, 0.741], ["O", 0.3536, 0.5379, 0.9108], ["O", 0.2887, 0.095, 0.7034], ["Nb", 0.0121, 0.8447, 0.7875], ["Nb", 0.4925, 0.1635, 0.8379], ["Nb", 0.8072, 0.21, 0.6825], ["O", 0.4742, 0.996, 0.6439], ["O", 0.5253, 0.5276, 0.96], ["O", 0.6224, 0.0879, 0.6907], ["O", 0.6738, 0.8211, 0.9605], ["O", 0.6429, 0.3062, 0.9634], ["O", 0.5672, 0.0703, 0.9063], ["Tb", 0.3507, 0.9338, 0.9221], ["Tb", 0.6756, 0.4836, 0.9339], ["Nb", 0.0222, 0.6625, 0.9401], ["O", 0.837, 0.1988, 0.6441], ["O", 0.5751, 0.0594, 0.8484], ["O", 0.9805, 0.9913, 0.6451], ["Tb", 0.903, 0.0149, 0.737], ["O", 0.0016, 0.8078, 0.8628], ["Nb", 0.8361, 0.7434, 0.8811], ["O", 0.3714, 0.6065, 0.8561], ["O", 0.1497, 0.8305, 0.9601], ["O", 0.9889, 0.6628, 0.6923], ["O", 0.4517, 0.9169, 0.7905], ["O", 0.2884, 0.8187, 0.6884], ["O", 0.8512, 0.7078, 0.807], ["Tb", 0.4629, 0.1534, 0.6714], ["O", 0.2994, 0.1383, 0.6441], ["O", 0.9224, 0.158, 0.6993], ["O", 0.3093, 0.0467, 0.8431], ["Tb", 0.2037, 0.4469, 0.7447], ["O", 0.7316, 0.5711, 0.6958], ["O", 0.0034, 0.511, 0.9604], ["O", 0.2119, 0.2451, 0.8337], ["O", 0.1967, 0.345, 0.6464], ["O", 0.671, 0.0923, 0.7507], ["O", 0.2327, 0.0489, 0.9079], ["O", 0.0238, 0.9896, 0.8172], ["Nb", 0.5266, 0.6923, 0.9375], ["O", 0.8646, 0.9207, 0.8859], ["O", 0.5394, 0.8083, 0.9064], ["O", 0.2078, 0.4639, 0.6976], ["O", 0.7186, 0.857, 0.7127], ["Tb", 0.5334, 0.3976, 0.7858], ["Nb", 0.1386, 0.1759, 0.7981], ["O", 0.0714, 0.2769, 0.7791], ["O", 0.54, 0.5991, 0.7987], ["O", 0.6623, 0.8493, 0.6464], ["Tb", 0.8141, 0.8215, 0.6741], ["Tb", 0.117, 0.0418, 0.864], ["O", 0.1609, 0.8214, 0.7921], ["O", 0.3858, 0.3432, 0.6908], ["O", 0.5068, 0.0195, 0.9589], ["O", 0.3097, 0.2333, 0.7771], ["Nb", 0.0029, 0.2681, 0.8866], ["O", 0.3891, 0.6791, 0.7503], ["O", 0.2653, 0.6538, 0.8027], ["O", 0.9793, 0.5233, 0.6444], ["O", 0.1364, 0.2165, 0.897], ["O", 0.3404, 0.9271, 0.7443], ["O", 0.1832, 0.6946, 0.9184], ["O", 0.8466, 0.3891, 0.6967], ["O", 0.8429, 0.1724, 0.9087], ["Nb", 0.2753, 0.6234, 0.8886], ["O", 0.3314, 0.1491, 0.9599], ["O", 0.9708, 0.7641, 0.7491], ["O", 0.6403, 0.6309, 0.907], ["O", 0.4952, 0.2259, 0.7435], ["Nb", 0.8175, 0.5244, 0.6673], ["O", 0.9226, 0.1699, 0.855], ["Tb", 0.6947, 0.9961, 0.8791], ["Nb", 0.2798, 0.7447, 0.7694], ["Nb", 0.2752, 0.2194, 0.9292], ["O", 0.543, 0.1988, 0.7977], ["O", 0.8544, 0.6471, 0.9626], ["Nb", 0.3724, 0.49, 0.6714], ["O", 0.1566, 0.2224, 0.7273], ["O", 0.3341, 0.811, 0.8758], ["O", 0.8105, 0.173, 0.962], ["O", 0.6959, 0.6547, 0.8518], ["O", 0.8256, 0.6636, 0.6422], ["O", 0.1154, 0.6054, 0.7465], ["O", 0.4856, 0.6445, 0.694], ["Nb", 0.6871, 0.191, 0.9363], ["Tb", 0.8676, 0.5516, 0.7348], ["O", 0.6686, 0.3486, 0.6482], ["Tb", 0.4835, 0.4968, 0.8729], ["Tb", 0.1352, 0.1477, 0.6754], ["O", 0.4131, 0.4431, 0.7439], ["O", 0.0702, 0.0172, 0.7654]]}, "definitions": "The barrier for holes is the channel's valence edge less the insulator's, and that for electrons is the insulator's conduction edge less the channel's. By our own rule, the glass's valence edge passes over one filled level for every 20 anions, which in oxides usually puts it 0.2 to 0.7 eV under the highest, and with nitrogen can put it further. Its conduction edge passes over up to as many empty levels that are spread over fewer than ten atoms.", "run_times": ["r²SCAN and HSE06 on the channel's crystal in our DFT code (4 atoms): 11 s on 16 vCPUs (Intel Xeon).", "melt, quench and vibrations of the glass with PET-MAD, 6 runs (96 atoms): 1,509 to 1,720 s each on 4 vCPUs (AMD EPYC).", "r²SCAN relaxation of the glass in our DFT code, 6 runs (96 atoms): 305 to 923 s each on 16 vCPUs (Intel Xeon).", "levels of the glass in our DFT code, once with HSE06 and twice with dielectric-dependent PBE0, 6 runs (96 atoms): 294 to 570 s each on 16 vCPUs (Intel Xeon).", "melt and quench of the insulator on the channel with PET-MAD, 10 runs (279 atoms): 774 to 1,708 s each on 16 vCPUs (AMD EPYC).", "r²SCAN relaxation of the stack in our DFT code, 10 runs (369 atoms): 522 to 1,020 s each on 16 vCPUs (Intel Xeon)."]}